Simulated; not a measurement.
{"formula": "CdCr2S4", "space_group": "Fd-3m", "property": "band gap and magnetic moments under pressure", "method": {"name": "r²SCAN, from cells of slightly less and more volume with the shape and atoms relaxed, at 0 K", "program": "dft", "known_error": "In our tests of r²SCAN on nine mostly stiff crystals without moments, the gap's dE/d ln V was on average 1.0 eV from the measured one and its dE/dP 7 meV per GPa, though a soft crystal's error per GPa can be many times that, and those tests say nothing of a magnet's slopes."}, "notes": ["The remaining notes are on the crystal's structure and ground state.", "r²SCAN can choose the wrong magnetic order, or give one to a crystal that really has none."], "caution": "The crystal's structure or ground state is in some doubt; see the notes after the results.", "structure": {"origin_choice": 2, "cell": {"a": 10.284}, "sites": [["Cd", "8a", 0.125, 0.125, 0.125], ["Cr", "16d", 0.5, 0.5, 0.5], ["S", "32e", 0.2652, 0.2652, 0.2652]], "relaxed_in": "r²SCAN", "starting_structure": "a measured one from the Crystallography Open Database"}, "values": {"gap_slope_with_pressure_meV_per_GPa": -30.3, "gap_slope_with_log_volume_eV": 2.71, "least_direct_gap_slope_with_log_volume_eV": 2.61, "log_moment_slope_with_log_volume": 0.38, "hydrostatic_bulk_modulus_GPa": 89.4}, "ground_state": {"method": "r²SCAN", "program": "dft", "energy_above_hull_meV_per_atom": 0, "band_gap_eV": 1.31, "magnetic_order": "ferromagnetic"}, "notes_on_the_results": {"notes": ["With 2% less and more volume (steps of 0.02 in ln V), and the shape and atoms relaxed, in the same magnetic order, the pressure changes by +1.87 and −1.71 GPa, which is a bulk modulus of 89.4 GPa.", "The r²SCAN gap changes by −58 meV when squeezed and by +50 meV when stretched, so dE/d ln V is 2.71 eV and dE/dP is −30.3 meV per GPa.", "The least direct gap changes by −55 meV when squeezed and by +49 meV when stretched, so its dE/d ln V is 2.61 eV and its dE/dP is −29.2 meV per GPa.", "The integral of the spin density's size, which is 0.98 μB per atom, changes by −0.76% when squeezed and by +0.78% when stretched, so d ln m/d ln V is 0.38. The net moment doesn't change.", "The remaining notes are on the crystal's structure and ground state.", "The gap depends on the magnetic order: on the k-points of the final runs in r²SCAN, an order with opposed spins at +12.9 meV per Cr has a gap about 0.5 eV wider than the given order's.", "Without a U, the gap in r²SCAN of a compound with moments on an open d shell can be several times too narrow."]}, "run_times": {"this_property": ["r²SCAN relaxation in a fixed cell, 3 runs (14 atoms, 5×5×5 k-mesh, spin-polarised): from 8 s (1 step) to 14 s (3 steps) on 16 vCPUs (AMD EPYC), summing to 32 s.", "r²SCAN single point with band energies, 3 runs (14 atoms, 5×5×5 k-mesh, bands at 11 k-points, spin-polarised): 13 to 19 s each on 4 vCPUs (AMD EPYC), summing to 49 s.", "Together these used 12 vCPU-minutes."]}}